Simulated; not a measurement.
{"film": "amorphous In–Ga–Zn oxide (In:Ga:Zn = 2:1:2)", "defect": "one H in an oxygen vacancy", "method": "Plane-wave PAW DFT in VASP 6.6.1, with the potentials In_d, Ga_d_GW, Zn, O and H, at 450 eV, in a periodic amorphous cell of about 72 metal atoms, made self-consistent at the one k-point (¼, ¼, ¼). Each run begins with a rough one in PBEsol, which in a charged cell gives a BRMIX warning, as it starts from neutral atoms. Every run is a single point at a structure that r²SCAN relaxed in our DFT code, in a cell that a learned potential had quenched. A defect's structure is a minimum from a search about one site. It needn't be the lowest there, nor its charge the stable one. The cell has one defect for about 100 O, and a uniform background cancels any charge. Its O are matched to the perfect film's by the least movement, which also names any vacant site, and a distance from the defect is from the nearest of that site and its H. r²SCAN and LAK are meta-GGAs, and HSE06 is a screened hybrid. A quadrupole coupling, as NMR sees it, is C_Q = eQV_zz/h, where V_zz is the largest principal value in size of the electric field gradient at the nucleus, with the atoms at rest and no spin. η is that tensor's asymmetry, from 0 to 1, and near 1 the sign of C_Q means little. Q is 2.85783 for ²H, −25.58 for ¹⁷O, 772 for ¹¹⁵In, 107 for ⁷¹Ga and 122 for ⁶⁷Zn, in mb (Pyykkö, Mol. Phys. 116, 1328, 2018), the last good to 8%. The cores are frozen, so their polarisation is left out. The atoms described are any H, any hydroxyl's O, the nearest metal to any H on metal and, where electrons are trapped, the nearby metal or pair of metals whose spheres gain most s electrons in r²SCAN. Beside an H, those must also match the metals that hold the electrons in our DFT code. If that leaves no O or no metal, the most changed one is added, which is that within 4 Å whose 1s level the defect moves most, up or down. In, Ga and Zn count as bonded to O within 2.65, 2.35 and 2.5 Å, and to H within 2.45, 2.2 and 2.25, and H to O within 1.3.", "film's_making": "The film is modelled by 7 cubic, periodic and stoichiometric cells of 161 atoms, with no surface and no hydrogen of their own. A learned potential cooled each from a melt, at 10 K/ps from 1,900 to 700 K, at no pressure. 1 more of this film's cells was dropped for beginning to crystallise. r²SCAN relaxed the cells to zero pressure, though a cube keeps a shear stress of about 1 GPa, and aged them: it put a vacancy (neutral, and +2) or a proton at each O, or a hydride beside each metal atom, relaxed, undid that and relaxed again, and kept any form that was over 0.04 eV lower with no O–O or metal–metal bond. A wider search can still find lower ones. A sputtered or ALD film isn't made so, and its structure may differ.", "known_errors": "Against PySCF's r²SCAN with all electrons in 11 small molecules, the gradients at In, Ga and Zn were on average 10 to 12% too small with the usual potentials, and 2 to 4% with semicore ones, which free the next s and p shells. With either they were about 4% too small at O, and 3% too large at H. In four cells of amorphous InGaZnO₄, semicore potentials raised In's by 10%, Ga's by 9% and Zn's by 4%. No value here is corrected for that. In five defects' cells with the usual potentials, a cutoff of 600 eV or four k-points moved an element's in r²SCAN by under 1% on average. No larger cell was tried, and no second code has repeated a film.", "lab_check": "Against seven measured couplings of Zn, Ga and O in crystalline oxides and hydroxides, r²SCAN's median miss was 20%, which misses our bar of 15%, LAK's 20% and HSE06's 18%. r²SCAN's were 20 to 26% too small at three Ga, 43% at the one Zn, and up to 17% too large at three O. With semicore potentials, which we tried afterwards, its median miss was 18%. We found none at In or H, or in a film.", "series": "Quadrupole couplings: single H atoms in oxygen vacancies in amorphous In–Ga–Zn oxide (In:Ga:Zn = 2:1:2)", "cell": {"name": "cell 5, site 157", "atoms_with_no_defect": "In28 Ga14 Zn28 O91", "side_Å": 12.76, "film's_density_g/cm³": 6.03}, "charge": "−1", "hydrogen_is": "H on metal", "metals_about_the_vacant_site_in_the_perfect_film": "InGaZn", "atoms_within_4_Å_of_the_defect_or_described_below,_by_their_numbers_in_this_cell,_xyz_in_Å": "the vacant site: 0.72 0.98 3.33; H 160: 0.00 0.00 0.00; Ga 32: -1.17 0.41 -0.88; Zn 47: 0.61 1.52 1.74; O 78: -0.25 -0.10 2.21; In 23: 2.28 2.10 3.63; In 12: 0.72 -1.67 1.15; In 9: -0.36 -1.08 4.00; O 103: 0.53 -2.25 -0.93; O 106: 1.44 2.04 0.05; O 97: -0.54 1.16 -2.43; O 151: -2.09 -1.02 -1.75; O 137: -2.53 1.42 -0.25; O 102: -0.82 2.95 1.83; O 109: 3.53 0.46 4.45; O 107: 2.65 -1.06 1.26; Ga 35: -1.25 -2.65 -1.37; O 140: -1.50 -0.08 5.45; Zn 48: -1.35 3.51 3.63; O 152: 0.97 -1.60 5.52; Zn 51: 1.36 -1.53 -2.73; In 1: 1.06 2.51 -2.06; O 80: 0.53 1.78 -6.05; Ga 31: -1.26 1.56 6.24; O 131: 2.31 3.75 5.03; Zn 65: 3.52 -0.82 -0.43; O 156: 3.67 2.96 2.18; O 142: 2.98 -0.67 -2.25; O 145: -1.78 3.06 5.37; Zn 42: -2.71 2.31 1.46; O 138: -0.03 -2.76 2.73", "about_this_form": ["In r²SCAN this form's highest filled level lies over the conduction edge or within 0.3 eV of it, so in a larger cell the band may take its electrons.", "Its H is bonded as at charge +1, and metals nearby trap the two further electrons. Except in Ga-rich films with no In, such forms nearly always lie over their site's form at +1 in HSE06, even with the Fermi level at the conduction edge."], "nuclei": [{"nucleus": "²H of atom 160", "is": "an H on metal", "neighbours_(and_how_many_O_each_metal_has)": "Ga at 1.52 Å (3 O), In at 2.15 Å (5 O); nearest O at 2.23 and 2.49 Å", "C_Q_MHz": {"r²SCAN": 0.101, "LAK": 0.105, "HSE06": 0.102}, "η": {"r²SCAN": 0.13, "LAK": 0.13, "HSE06": 0.13}}, {"nucleus": "¹⁷O of atom 78", "is": "the most changed O within 4 Å", "neighbours_(and_how_many_O_each_metal_has)": "Zn at 1.89 Å (3 O), In at 2.05 Å (5 O), In at 2.13 Å (5 O); H at 2.23 Å", "from_the_defect_Å": 1.83, "in_the_perfect_film": "Ga at 1.80 Å (4 O), Zn at 1.96 Å (4 O), In at 2.10 Å (5 O)", "moved_from_there_Å": 1.4, "in_the_perfect_film_in_r²SCAN": {"C_Q_MHz": -3.43, "η": 0.96}, "C_Q_MHz": {"r²SCAN": 3.14, "LAK": 2.81, "HSE06": 3.44}, "η": {"r²SCAN": 0.42, "LAK": 0.42, "HSE06": 0.43}}, {"nucleus": "⁷¹Ga of atom 32", "is": "the nearest metal to an H on metal", "neighbours": "O at 1.81, 1.83 and 1.91 Å; H at 1.52 Å; nearest metal In at 3.01 Å", "from_the_defect_Å": 1.52, "in_the_perfect_film": "O at 1.80, 1.83, 1.83 and 1.90 Å; nearest metal Zn at 2.95 Å", "moved_from_there_Å": 0.17, "in_the_perfect_film_in_r²SCAN": {"C_Q_MHz": -18.4, "η": 0.85}, "C_Q_MHz": {"r²SCAN": 25.0, "LAK": 24.9, "HSE06": 25.7}, "η": {"r²SCAN": 0.96, "LAK": 0.97, "HSE06": 0.95}}, {"nucleus": "¹¹⁵In of atom 23", "is": "a metal with a share of the trapped electrons", "neighbours": "O at 2.16, 2.19 and 2.21 Å; nearest metal Zn at 2.59 Å", "from_the_defect_Å": 1.94, "in_the_perfect_film": "O at 2.04, 2.09, 2.09 and 2.10 Å; nearest metal Zn at 3.18 Å", "moved_from_there_Å": 0.28, "s_electrons_gained_in_r²SCAN": 0.22, "in_the_perfect_film_in_r²SCAN": {"C_Q_MHz": -157, "η": 0.9}, "C_Q_MHz": {"r²SCAN": -247, "LAK": -262, "HSE06": -265}, "η": {"r²SCAN": 0.21, "LAK": 0.2, "HSE06": 0.21}}], "other_atoms_within_4_Å": {"columns": "the atom (and its neighbours), its distance from the defect in Å, C_Q in MHz in the perfect film in r²SCAN, the same here in r²SCAN, LAK and HSE06, and η here in r²SCAN", "rows": ["Zn 47 (3 O, was 4 O) 1.68 -18.3 -21.1 -20.9 -21.3 0.25", "In 12 (5 O and 1 H, was 5 O) 2.15 191 -230 -227 -243 0.38", "In 9 (5 O) 2.42 -226 259 255 273 0.72", "O 103 (In2GaZn) 2.49 3.57 4.22 4.06 4.31 0.29", "O 106 (InGaZn) 2.50 4.42 4.41 4.04 4.65 0.45", "O 97 (In2Ga) 2.74 4.85 5.11 4.75 5.37 0.55", "O 151 (InGa2Zn) 2.91 1.27 1.69 1.54 1.79 0.26", "O 137 (Ga2Zn) 2.91 3.26 4.63 4.26 4.83 0.30", "O 102 (GaZn3) 2.91 3.04 -3.17 -3.09 -3.30 0.62", "O 109 (In2Zn2) 3.07 -3.04 -1.83 -1.72 -1.96 0.31", "O 107 (In2Zn) 3.12 2.28 3.04 2.82 3.13 0.54", "Ga 35 (4 O) 3.24 -14.7 -12.9 -12.9 -13.4 0.82", "O 140 (In2Ga) 3.25 4.86 4.82 4.49 5.07 0.83", "Zn 48 (4 O) 3.28 -30.3 -29.5 -29.6 -31.2 0.59", "O 152 (In2Zn) 3.40 4.80 5.34 4.94 5.61 0.37", "Zn 51 (4 O) 3.41 21.4 22.0 22.4 22.6 0.83", "In 1 (5 O) 3.41 172 184 181 192 0.49", "O 80 (GaZn2) 3.48 4.05 4.56 4.20 4.75 0.28", "Ga 31 (4 O) 3.57 -5.8 -6.2 -6.3 -6.5 0.33", "O 131 (In3Zn) 3.62 -3.75 -2.09 -1.93 2.23 0.99", "Zn 65 (4 O) 3.64 24.8 25.6 26.2 26.5 0.63", "O 156 (InGaZn2) 3.73 -1.94 0.88 0.83 0.90 0.82", "O 142 (InZn2) 3.79 5.90 6.02 5.69 6.19 0.34", "O 145 (InGaZn) 3.84 5.26 5.34 4.91 5.56 0.38", "Zn 42 (4 O) 3.85 -20.2 -17.2 -17.4 -17.9 0.51", "O 138 (In3) 3.87 4.54 -2.74 -2.63 -2.82 0.89"]}, "run_times": ["r²SCAN ground state, with core levels and field gradients, in VASP, 2 runs (161 atoms): 564 to 824 s each on 16 vCPUs (AMD EPYC, Intel Xeon).", "LAK ground state, with core levels and field gradients, in VASP (161 atoms): 836 s on 16 vCPUs (Intel Xeon).", "HSE06 ground state, with core levels and field gradients, in VASP (161 atoms): 3,351 s on 16 vCPUs (Intel Xeon)."]}